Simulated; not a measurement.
{"step": "Si–H + HF → Si–F + H₂", "site": "a dangling bond on Si, backed by one Ge, one O and one Si", "place": "0.6 Å into the Si₀.₇₅Ge₀.₂₅ from interface 1, the upper (001) face of Si₀.₇₅Ge₀.₂₅ under SiO₂", "stack": "HfO₂/SiO₂ on Si₀.₇₅Ge₀.₂₅(001)", "series": ["a molecule that takes the H off one passivated site (at H102, a dangling bond on Si, backed by one Ge, one O and one Si) in a stack of HfO₂/SiO₂ on Si₀.₇₅Ge₀.₂₅(001), by the molecule", "the step X–H + HF → X–F + H₂ (X is the site's own atom), at the dangling bonds in a stack of HfO₂/SiO₂ on Si₀.₇₅Ge₀.₂₅(001)", "X–H + HF → X–F + H₂ (X is the site's own atom), at the dangling bond that H102 leaves in a stack of HfO₂/SiO₂ on Si(001), and in stacks of the same bonding, by the channel's share of Ge"], "model": "The clean cell has 289 atoms and is 10.9 × 10.9 Å in the plane. It repeats 16 Å of Si₀.₇₅Ge₀.₂₅, 6 Å of amorphous SiO₂, 10 Å of amorphous HfO₂ and 6 Å of amorphous SiO₂, with no vacuum. The cell is a periodic stack of 16 Å of Si₀.₇₅Ge₀.₂₅(001), at Si's r²SCAN lattice in the plane, and 10 Å of amorphous HfO₂, of about 9.5 g/cm³, with 6 Å of amorphous SiO₂ between them on each side. The alloy is ordered, and its outermost plane on each face is all Si. The channel's two faces have 24 Si–O and 4 Si–H bonds, and 2 Si–Si between their own atoms. The film has just enough oxygen to close every shell. The learned potentials NEP89 and PET-MAD melted the film and cooled it over about 160 ps, with restraints that kept the faces' chosen bonds, the layers and a small dipole, and kept it from crystallising. It was chosen from several such quenches for a clean gap and a weak field in the channel, in r²SCAN, as HfO₂/SiO₂ on Si(001), whose elements were then changed. r²SCAN made and undid 12 defects in it, to let it settle, and relaxed its atoms and its period. A real interface has many local structures, and this is only one model.", "method": "Plane-wave PAW DFT in our DFT code, with waves that fade out about a cutoff of 510 eV and end at 561, the one k-point (¼, ¼, ¼) and 0.01 eV of Gaussian smearing. A model of springs sketched routes for this step, with its possible partners and the sides from which they meet. PET-MAD and another learned potential followed those, and proposed 3 routes. The meta-GGA r²SCAN took a single point at each one's top, and relaxed the ends of each, with all atoms free in a fixed lattice. It ran a climbing-image nudged elastic band of five inner images on 1 of them. The screened hybrid HSE06 then relaxed that route's ends and band again. The values in the double range-separated hybrid HISS are single points on HSE06's structures. The values in r²SCAN+rVV10 and the GGA RPBE are single points on r²SCAN's structures. The periodic images of each stage's fitted dipole are removed by this study's own model of layered dielectrics. Every functional's start, top and end were solved with a search for lower electronic states. This is one step at one site of one model, and another mechanism can be lower. The energies have no vibrations, tunnelling or temperature.", "known_errors": "Against 10 measured activation energies of H₂'s reaction with dangling bonds and of the H's loss, with zero-point terms, HSE06 was 0.35 eV off on average (16% of their size). That missed our marks, but beat predicting no change between like cases. The others' mean misses were: HISS 0.36 eV (17%), r²SCAN 0.39 eV (18%). At the Si and Ge of a channel, its barriers counted from H₂ in the gas were on average 0.33 eV too low (21%), and its energies to free an H atom 0.48 eV too high (18%). Some of the measured barriers count from H₂ dissolved in the oxide, which could move that first error by 0.1 eV (6%) either way. Those are all in Si, SiGe, SiC or SiO₂, and no other material's, passivant's or step's energy was checked. In 162 cases drawn at random, a wider search from another seed found a top over 0.1 eV lower in r²SCAN for 11, by up to 1.05 eV (65% of its barrier). In 124 cases, VASP's r²SCAN barrier on the same structures differed by 0.01 eV on average (0.9%). A site alone was relaxed once from the clean stack's structure, with no search for lower forms. ", "notes": ["In HSE06 the path passes a well of at least 0.46 eV, so it is more than one step, and only one of its tops was climbed."], "conventions": "The reaction energy is the end's less the start's. Each is this route's own local minimum, with the reactants or the products side by side, and their lowest form can lie well under it. Atoms keep their numbers in the clean stack, but for added ones and the site's own H, which follow those, and z runs across the layers. Each near atom is given in one periodic image, so a bond may cross the cell's edge. An IAO charge is an atom's charge in our DFT code's intrinsic atomic orbitals.", "bonds_in_HSE06": {"broken": ["Si91–H290", "F291–H292"], "formed": ["Si91–F291", "H290–H292"]}, "barrier_eV": {"HSE06": 0.78, "HISS": 0.85, "r²SCAN": 0.75, "r²SCAN+rVV10": 0.76, "RPBE": 0.56}, "reverse_barrier_eV": {"HSE06": 2.32, "HISS": 2.44, "r²SCAN": 2.36, "r²SCAN+rVV10": 2.36, "RPBE": 2.29}, "reaction_energy_eV": {"HSE06": -1.55, "HISS": -1.59, "r²SCAN": -1.62, "r²SCAN+rVV10": -1.61, "RPBE": -1.73}, "eV over the neutral passivated site alone and HF in the gas": {"start": {"HSE06": 0.67, "HISS": 0.64, "r²SCAN": 0.45, "r²SCAN+rVV10": 0.29, "RPBE": 1.1}, "top": {"HSE06": 1.44, "HISS": 1.49, "r²SCAN": 1.2, "r²SCAN+rVV10": 1.05, "RPBE": 1.66}, "end": {"HSE06": -0.88, "HISS": -0.95, "r²SCAN": -1.16, "r²SCAN+rVV10": -1.31, "RPBE": -0.63}}, "eV over the neutral passivated site alone and H₂ in the gas": {"start": {"HSE06": 1.69, "HISS": 1.71, "r²SCAN": 1.71, "r²SCAN+rVV10": 1.6, "RPBE": 2.07}, "top": {"HSE06": 2.47, "HISS": 2.55, "r²SCAN": 2.45, "r²SCAN+rVV10": 2.36, "RPBE": 2.63}, "end": {"HSE06": 0.15, "HISS": 0.12, "r²SCAN": 0.09, "r²SCAN+rVV10": -0.01, "RPBE": 0.34}}, "reaction_energy_between_the_separated_parts_eV": {"HSE06": -1.03, "HISS": -1.07, "r²SCAN": -1.25, "r²SCAN+rVV10": -1.31, "RPBE": -0.97}, "agreement_of_the_functionals": {"spread_of_the_barrier": "0.29 eV, or 37% of HSE06's barrier", "all_give_the_reaction_energy_one_sign": true}, "paths": {"HSE06": {"distance_along_it_angstrom": [0.0, 1.86, 4.55, 8.26, 12.4, 14.59, 17.1], "uncorrected_energy_eV": [0.0, 0.78, -0.91, -0.45, -1.37, -1.41, -1.55], "lengths_angstrom": {"Si91–H290": [1.51, 1.69, 2.79, 2.52, 4.71, 5.7, 6.1], "Si91–F291": [2.88, 2.12, 1.61, 1.61, 1.6, 1.6, 1.6], "H290–H292": [1.34, 0.85, 0.74, 0.74, 0.74, 0.74, 0.74], "F291–H292": [0.95, 1.38, 2.37, 2.3, 4.89, 5.98, 6.31]}}, "r²SCAN": {"distance_along_it_angstrom": [0.0, 1.87, 4.17, 7.92, 11.44, 14.41, 16.11], "uncorrected_energy_eV": [0.0, 0.75, -0.59, -0.76, -1.46, -1.57, -1.62], "lengths_angstrom": {"Si91–H290": [1.51, 1.69, 2.57, 2.9, 4.41, 6.37, 6.09], "Si91–F291": [2.89, 2.13, 1.62, 1.61, 1.61, 1.6, 1.6], "H290–H292": [1.31, 0.85, 0.73, 0.73, 0.74, 0.74, 0.74], "F291–H292": [0.97, 1.39, 2.13, 2.64, 5.14, 5.54, 6.28]}}}, "hydrogen's_vibrations_in_r²SCAN": {"moving_atoms_with_all_others_held": ["H290", "H292"], "harmonic_modes_per_cm": {"start": [625, 759, 816, 1129, 1988, 3029], "top": ["296i", 492, 878, 1103, 1606, 2943], "end": [101, 135, 225, 344, 491, 4427]}, "zero_point_energy_to_add_eV": {"barrier": {"H": -0.082, "D": -0.058}, "reverse_barrier": {"H": 0.081, "D": 0.057}, "reaction_energy": {"H": -0.163, "D": -0.115}}}, "rates": {"about": "Estimates as (kT/h) exp(−barrier/kT), with any zero-point term above, and with no entropy or tunnelling. They are for atoms that already lie as at that end, so the supply of a reactant isn't in them. A barrier under 0.15 eV has none, nor has a path with no top between its ends, or an end that is held or that lies over a dip. The isotope ratio is from the harmonic partition functions of the modes above. An error of 0.1 eV is a factor of 18 at 125 °C, and of 6 at 400 °C.", "forward at 125 °C": {"log10_per_second": {"HSE06": 4.1, "HISS": 3.2, "r²SCAN": 4.5, "r²SCAN+rVV10": 4.3, "RPBE": 6.9}, "spread_in_decades": 3.7, "rate_over_that_with_D_for_every_moving_H": 2.1}, "forward at 400 °C": {"log10_per_second": {"HSE06": 7.9, "HISS": 7.4, "r²SCAN": 8.1, "r²SCAN+rVV10": 8.1, "RPBE": 9.6}, "spread_in_decades": 2.2, "rate_over_that_with_D_for_every_moving_H": 1.7}, "reverse at 125 °C": {"log10_per_second": {"HSE06": -17.5, "HISS": -19.0, "r²SCAN": -18.0, "r²SCAN+rVV10": -18.0, "RPBE": -17.1}, "spread_in_decades": 1.9, "rate_over_that_with_D_for_every_moving_H": 1.2}, "reverse at 400 °C": {"log10_per_second": {"HSE06": -4.8, "HISS": -5.7, "r²SCAN": -5.1, "r²SCAN+rVV10": -5.1, "RPBE": -4.6}, "spread_in_decades": 1.1, "rate_over_that_with_D_for_every_moving_H": 1.5}}, "electrons_in_HSE06": {"gap of Si₀.₇₅Ge₀.₂₅, eV": 0.91, "start": {"iao_charges": {"H290": -0.14, "F291": -0.47, "H292": 0.43, "Si91": 0.72}}, "top": {"iao_charges": {"H290": -0.03, "F291": -0.63, "H292": 0.24, "Si91": 0.9}}, "end": {"iao_charges": {"H290": 0.0, "F291": -0.54, "H292": -0.01, "Si91": 1.14}}}, "ends_in_HSE06": {"start": [{"atom": "H290", "bonds_angstrom": {"Si91": 1.506}}, {"atom": "F291", "bonds_angstrom": {"H292": 0.954}}, {"atom": "H292", "bonds_angstrom": {"F291": 0.954}}, {"atom": "Si91", "bonds_angstrom": {"H290": 1.506, "O97": 1.639, "Ge81": 2.324, "Si88": 2.328}, "bond_angles_degrees": [102.0, 104.8, 109.6, 111.8, 112.8, 115.2]}], "end": [{"atom": "H290", "bonds_angstrom": {"H292": 0.742}}, {"atom": "F291", "bonds_angstrom": {"Si91": 1.601}}, {"atom": "H292", "bonds_angstrom": {"H290": 0.742}}, {"atom": "Si91", "bonds_angstrom": {"F291": 1.601, "O97": 1.648, "Si88": 2.311, "Ge81": 2.327}, "bond_angles_degrees": [104.3, 107.0, 107.9, 108.7, 112.6, 116.4]}]}, "near_atoms_in_HSE06_angstrom": {"start": {"H292": [-0.33, 0.94, -0.13], "H290": [-0.29, -0.39, 0.02], "F291": [-0.45, 1.83, -0.43], "Si91": [-1.1, -0.87, -1.17], "O129": [-1.83, 0.04, 1.89], "O272": [0.02, -1.92, 1.97], "O97": [-2.18, -1.93, -0.53], "Ge81": [0.53, -1.91, -2.46], "O205": [-0.69, 2.39, 2.16], "O103": [1.57, 2.9, 0.67], "O101": [1.99, -2.6, 0.3], "Si217": [-1.44, -1.4, 2.54], "Si88": [-2.23, 0.87, -2.21], "Si175": [-2.12, 1.62, 2.11], "Si92": [2.24, 2.9, -0.86], "Si275": [0.27, 3.5, 1.47], "O107": [-3.04, 2.15, 0.87], "Si96": [-3.67, 1.87, -0.63], "Si75": [-0.85, 2.23, -3.57], "Si83": [0.6, 3.65, -2.36], "O100": [-0.7, 4.4, 0.5], "Si94": [-3.31, -3.05, -0.97], "Si89": [-0.5, 5.14, -0.94], "O105": [-3.81, -3.77, 0.4], "Si251": [-4.09, -3.18, 1.88], "Ge87": [-4.89, 3.56, -1.93], "H104": [4.31, 4.95, 0.51], "O289": [-4.48, -4.36, 2.9], "O201": [-5.27, 4.19, 3.89]}, "top, those over 0.1 Å from the start": {"H292": [0.0, 0.0, 0.0], "H290": [-0.4, -0.66, 0.35], "F291": [0.37, 0.86, -1.02], "Si91": [-1.03, -0.71, -1.21], "O97": [-2.12, -1.81, -0.58], "O205": [-0.7, 2.31, 2.09], "O103": [1.49, 2.83, 0.61], "Si94": [-3.25, -2.95, -0.97]}, "end, those over 0.1 Å from the start": {"H292": [-4.06, -6.0, 0.93], "H290": [-3.72, -6.62, 1.16], "F291": [-0.16, 0.01, 0.0], "Si91": [-1.03, -0.71, -1.13], "O129": [-1.9, -0.02, 1.95], "O97": [-2.11, -1.79, -0.5], "O103": [1.44, 2.76, 0.57], "O100": [-0.75, 4.32, 0.45], "Si94": [-3.23, -2.93, -0.93], "O105": [-3.76, -3.67, 0.42]}}, "other_routes_in_r²SCAN": ["Its start relaxed to quite another structure.", "Its end relaxed to quite another structure."], "run_times": ["r²SCAN relaxation in our DFT code (289 atoms): 197 s on 16 vCPUs (AMD EPYC).", "r²SCAN single point with a search for lower states in our DFT code, 5 runs (289 to 291 atoms): 242 to 586 s each on 32 vCPUs (AMD EPYC, AMD EPYC 9755, Intel Xeon).", "sketches of the reaction's routes from a model of springs: 3 s on 2 vCPUs (AMD EPYC).", "searches for saddles and their ends with a learned potential, and not DFT (291 atoms): 88 s on one shared H100.", "r²SCAN single point in our DFT code, 3 runs (291 atoms): 92 to 142 s each on 16 vCPUs (AMD EPYC, Intel Xeon).", "r²SCAN relaxation of a reaction's end in our DFT code, 5 runs (289 to 291 atoms): 209 to 581 s each on 16 vCPUs (AMD EPYC, Intel Xeon, Intel Xeon 6975P-C).", "search of the reaction's routes with the learned potential PET-MAD (291 atoms): 491 s on 16 vCPUs (AMD EPYC).", "r²SCAN relaxation of a reaction's end in our DFT code, 2 runs (291 atoms): 26 to 37 s each on one H100.", "r²SCAN elastic band in our DFT code (291 atoms): 3,201 s on 32 vCPUs (Intel Xeon).", "HSE06 relaxation in our DFT code (289 atoms): 642 s on 32 vCPUs (AMD EPYC).", "HSE06 single point with a search for lower states in our DFT code (289 atoms): 87 s on one H200.", "HSE06 relaxation of a reaction's end in our DFT code, 2 runs (291 atoms): 664 to 1,161 s each on 32 vCPUs (AMD EPYC, Intel Xeon).", "HSE06 elastic band in our DFT code (291 atoms): 316 s on one H100.", "HSE06 single point with a search for lower states in our DFT code, 4 runs (289 to 291 atoms): 79 to 85 s each on one H100.", "HSE06 relaxation of a reaction's end in our DFT code (289 atoms): 24 s on one H100.", "HISS single point with a search for lower states in our DFT code, 5 runs (289 to 291 atoms): 99 to 126 s each on one H100.", "RPBE single point with a search for lower states in our DFT code, 5 runs (289 to 291 atoms): 91 to 218 s each on 32 vCPUs (AMD EPYC, Intel Xeon).", "r²SCAN+rVV10 single point with a search for lower states in our DFT code, 5 runs (289 to 291 atoms): 119 to 448 s each on 32 vCPUs (AMD EPYC, Intel Xeon).", "r²SCAN displacements of hydrogen in our DFT code, 3 runs (291 atoms): 1,104 to 1,497 s each on 16 vCPUs (Intel Xeon)."]}